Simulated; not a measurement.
{"formula": "K3In3SnS8", "space_group": "R-3m", "property": "Bader charges", "method": {"name": "r²SCAN+rVV10, with Bader's analysis of the density", "program": "our DFT code", "known_error": "In our tests on over 100 crystals, our DFT code's and VASP's mean charges of an element differed by 0.01 e in the median, and by about 0.3 e at most, in perchlorates, where our DFT code's match a calculation with all the electrons."}, "notes": ["Sites are numbered by element in the order of the structure's list, and are given only where an element's atoms differ by 0.05 e or more.", "A Bader charge is not an oxidation state: in a salt it's usually smaller, and in an alloy it also counts how the atoms share the space.", "Our own script averages the atoms' charges, and gives any maximum of the density on a bond between two like atoms of a non-metal or metalloid to those atoms.", "The values leave out spin–orbit coupling.", "The remaining notes are on the crystal's structure and ground state.", "The gap in r²SCAN+rVV10 is typically 20 to 30% too narrow, by our tests."], "values": {"mean_charges_e": {"K": 0.81, "In": 1.46, "Sn": 1.69, "S": -1.06}, "charges_of_unlike_sites_e": {"S1": -1.11, "S2": -1.05}, "mean_basin_volumes_Å3": {"K": 21.2, "In": 15.1, "Sn": 14.8, "S": 30.2}}, "structure": {"cell": {"a": 7.618, "c": 22.252}, "sites": [["K", "9d", 0.5, 0, 0.5], ["In", "9e", 0.5, 0, 0], ["Sn", "3a", 0, 0, 0], ["S", "6c", 0, 0, 0.2686], ["S", "18h", 0.1635, 0.8365, 0.0646]], "relaxed_in": "r²SCAN+rVV10", "starting_structure": "a calculated one from the Alexandria database"}, "ground_state": {"method": "r²SCAN+rVV10", "program": "our DFT code", "energy_above_hull_meV_per_atom": 6, "magnetic_order": "none"}, "notes_on_the_results": {"notes": ["The basins leave out 2% of the cell, where the density is under 0.001 electrons per bohr³."]}, "run_times": {"this_property": ["Our DFT code, r²SCAN+rVV10 single point with Bader charges (15 atoms, 100 k-points): 41 s on 4 vCPUs (Intel Xeon)."]}}